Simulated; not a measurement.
{"formula": "Fe4Ti2O9", "space_group": "Cc", "property": "effective masses", "method": {"name": "r²SCAN+U without spin–orbit coupling or phonons, as the bare bands' conductivity masses, averaged over each edge's carriers at 300 K", "program": "The DFT code and BoltzTraP2 26.3.1"}, "notes": ["A carrier's mass is the harmonic mean over directions.", "The distance to the next band is the least at one k-point, among the states within 0.1 eV of the edge.", "The moments are held in their order, which a real crystal may have lost at 300 K. Another order, even of nearly the same energy, can halve or double a heavy mass.", "Values are capped at 50 mₑ. A heavier mass is only rough, and the interpolation's noise can make it far too light.", "These masses can depend strongly on the U, and with the same U two codes differed by a quarter in one of our tests. Real carriers in such a crystal may hop as small polarons, which are left out.", "Coordinates of k are in the reciprocal axes of the conventional cell.", "The remaining notes are on the crystal's structure and ground state.", "In our tests on oxides, the gap in r²SCAN with a U missed measured ones by 0.5 eV on average, and was about as often too wide as too narrow.", "r²SCAN+U can choose the wrong magnetic order, or give one to a crystal that really has none."], "caution": "Some of these results are doubtful; see the notes after them.", "structure": {"cell": {"a": 9.684, "b": 5.086, "c": 12.725, "beta": 93.93}, "sites": [["Fe", "4a", 0, 0.0061, 0], ["Fe", "4a", 0.0555, 0.0017, 0.2379], ["Fe", "4a", 0.1686, 0.4892, 0.832], ["Fe", "4a", 0.3406, -0.0125, 0.6649], ["Ti", "4a", 0.2189, 0.4895, 0.5707], ["Ti", "4a", 0.3863, 0.0024, 0.3955], ["O", "4a", 0.019, 0.1885, 0.8665], ["O", "4a", 0.0783, 0.3472, 0.4776], ["O", "4a", 0.1388, 0.1827, 0.0962], ["O", "4a", 0.191, 0.2959, 0.6889], ["O", "4a", 0.245, 0.1325, 0.3085], ["O", "4a", 0.3121, 0.3283, 0.9356], ["O", "4a", 0.3573, 0.1987, 0.5215], ["O", "4a", 0.409, 0.3731, 0.1356], ["O", "4a", 0.481, 0.1579, 0.7739]], "relaxed_in": "r²SCAN+U (U = 2.5 eV on Fe and 1.4 eV on Ti)", "starting_structure": "a calculated one from the Materials Project"}, "values": {"electron_mass_mₑ": 16, "electron_masses_by_direction_mₑ": {"along a": 7.0, "along b": 25, "normal to the ab plane": "over 50"}, "electron_density_of_states_mass_mₑ": 12, "effective_density_of_conduction_states_at_300_K_per_cm3": 1.1e+21, "conduction_bottom_at": "Γ", "distance_to_the_next_conduction_band_of_its_spin_eV": 0.04, "hole_mass_mₑ": "over 50", "hole_masses_by_direction_mₑ": {"at 13° from a": "over 50", "along b": "over 50", "at 13° from the normal to the ab plane": "over 50"}, "hole_density_of_states_mass_mₑ": 25, "effective_density_of_valence_states_at_300_K_per_cm3": 3.2e+21, "valence_top_at": "near k = (0.32, 0.28, −0.05)", "distance_to_the_next_valence_band_of_its_spin_eV": 0.05}, "ground_state": {"method": "r²SCAN+U", "program": "dft", "energy_above_hull_meV_per_atom": 27, "magnetic_order": "antiferromagnetic"}, "notes_on_the_results": {"notes": ["Electrons, whose edge lies at Γ: 7.01 mₑ along a, 25.3 along b and 1600 normal to the ab plane, with a harmonic mean of 16.4. Their density-of-states mass, with all bands and valleys, is 12.1 mₑ. At the edge's own wavevector, the next band of its spin lies 0.17 eV higher. Among the states within 0.1 eV of the edge, that vertical distance falls to about 0.04 eV.", "The valence band comes within 0.02 eV of its top at a point near k = (0.34, 0.28, −0.07) too.", "Holes, whose edge lies at a point near k = (0.32, 0.28, −0.05): 75 mₑ at 13° from a, 81 along b and 160 at 13° from the normal to the ab plane, with a harmonic mean of 95. Their band comes within 0.02 eV of that edge at a point near k = (0.34, 0.28, −0.07). Their density-of-states mass, with all bands and valleys, is 25.2 mₑ. At the edge's own wavevector, the next band of its spin lies 0.16 eV lower. Among the states within 0.1 eV of the edge, that vertical distance falls to about 0.05 eV.", "HSE06 puts the valence top at zone-boundary point k = (1, 0, 0), so the holes' masses may differ from these."], "on_the_method": {"known_error": "We have no test on magnets or on bands as narrow as its electrons' and holes', whose masses depend strongly on the functional and the U, and whose real carriers often hop as small polarons."}}, "run_times": {"this_property": ["r²SCAN+U single point with band energies, 5 runs (30 atoms, 144 k-points, spin-polarised): from 80 s (bands at 1 k-point) to 4.5 min (bands at 320 k-points) on 16 vCPUs (AMD EPYC), summing to 16 min.", "BoltzTraP2, band interpolation and Boltzmann transport (30 atoms, 16 bands, 218 irreducible k-points): 8 s on 4 vCPUs (AMD EPYC).", "Together these used 4.3 vCPU-hours."]}}